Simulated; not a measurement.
{"formula": "CrMn4Co3", "space_group": "P4/mmm", "property": "plasma frequency and Fermi velocity", "method": {"name": "r²SCAN", "program": "The DFT code and BoltzTraP2 26.3.1", "known_error": "In our tests on 28 metals, its plasma frequencies missed the measured ones by 13% in the median and were mostly too high, most of all in the magnets Fe and FeSn, at 1.7 and 2.6 times the measured."}, "notes": ["BoltzTraP2 interpolated the bands from 507 irreducible k-points. The sums over the Fermi surface are at 300 K, without spin–orbit coupling. The plasma frequency is Drude's, unscreened. All electrons are taken to have one mean free path λ, which isn't calculated. Correlations that make electrons heavier are left out.", "These are the figures of the magnetic order that is given, and can change much with that order.", "The remaining notes are on the crystal's structure and ground state.", "r²SCAN puts the magnetic metals Cr, Fe and Co too low in energy beside many of their compounds, so one that has been made can seem unstable, most of all where that element is among its competing phases.", "r²SCAN can give a metal moments that are too large, or that the real one lacks, and can choose the wrong order.", "r²SCAN's large moments on Mn made several metals' volumes over 5% too large in our tests."], "structure": {"cell": {"a": 2.897, "c": 11.463}, "sites": [["Cr", "1a", 0, 0, 0], ["Mn", "2h", 0.5, 0.5, 0.1348], ["Mn", "2h", 0.5, 0.5, 0.3783], ["Co", "1b", 0, 0, 0.5], ["Co", "2g", 0, 0, 0.2543]], "relaxed_in": "r²SCAN", "starting_structure": "a calculated one from the Alexandria database"}, "values": {"plasma_frequency_eV": 2.68, "rms_fermi_velocity_1e5_m_per_s": 2.47, "resistivity_times_mean_free_path_1e-16_ohm_m2": 20.1, "lowest_plasma_frequency_eV": 2.38, "highest_plasma_frequency_eV": 2.82, "resistivity_times_mean_free_path_along_best_axis_1e-16_ohm_m2": 17.7, "resistivity_times_mean_free_path_along_worst_axis_1e-16_ohm_m2": 27.1, "spin_polarisation_of_current_percent": 66}, "ground_state": {"method": "r²SCAN", "program": "dft", "energy_above_hull_meV_per_atom": 46, "magnetic_order": "ferrimagnetic"}, "notes_on_the_results": {"notes": ["The plasma frequency is 2.82 eV in the ab plane and 2.38 along c, with a root mean square of 2.68.", "The resistivity times λ is 17.7 × 10⁻¹⁶ Ω m² in the ab plane and 27.1 along c, with a harmonic mean of 20.1.", "The mean plasma frequency is 2.45 eV for the majority spin and 1.10 eV for the minority spin, which add in squares. In these sums the two spins have 0.50 and 0.04 states per eV and atom, with root-mean-square velocities of 2.35 and 3.62 × 10⁵ m/s. With one relaxation time, the current's spin polarisation is 66%, in favour of the majority spin."]}, "run_times": {"this_property": ["r²SCAN single point with band energies, 6 runs (8 atoms, 864 k-points, spin-polarised): from 15 s (bands at 84 k-points) to 24 s (bands at 320 k-points) on 16 vCPUs (AMD EPYC), summing to 1.9 min.", "BoltzTraP2, band interpolation and Boltzmann transport, 3 runs (8 atoms): from 6 s (15 bands, 207 irreducible k-points) to 8 s (13 bands, 84 irreducible k-points) on 4 vCPUs (Intel Xeon), summing to 21 s.", "Together these used 32 vCPU-minutes."]}}